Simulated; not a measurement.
{"property": "capture of carriers at a defect's level", "host": "4H-SiC", "formula": "SiC", "space_group": "P6_3mc", "defect": "S on a site of C next to an interstitial C", "symbol": "S_C–C_i", "level": "(+3/+2)", "lies_on": "the quasi-cubic site of C", "series": ["Capture at the levels of S_C–C_i in 4H-SiC", "Capture at the (+3/+2) level of S_C in 4H-SiC, alone and with a neighbouring defect", "Capture at the (+3/+2) level of C_i in 4H-SiC, alone and with a neighbouring defect"], "method": "Every value is calculated by DFT, and not measured, in our plane-wave PAW DFT code. Each is under its method's name: the screened hybrid HSE06; DD-r²SCAN, which is r²SCAN with a share of 1/ε∞ = 0.151 of unscreened exact exchange; the middle-range hybrid HISS; or plain r²SCAN, whose gap is too narrow. The cell has 160 sites, on r²SCAN's lattice, with a shifted 2×2×2 k-mesh and smooth cutoffs centred on 390 eV (HSE06, DD-r²SCAN, HISS and r²SCAN). Each charge's start came from a search of many sites, shapes and spins in r²SCAN and HSE06, on an earlier build, or from further HSE06 relaxations that bettered it. HSE06 relaxed those starts. To find two states that a downhill path joins, one charge's structure is then given the other charge and relaxed. Each method relaxed both states at those spins, and followed each along the line through the minima, with closed shells kept unpolarised. Lower electronic states were searched for at both minima's structures, and not at the other points. The points take a looser SCF tolerance than the default, which moved a test's energy by under 0.2 meV. Where the carrier leaves its orbital on the defect, the difference of the two curves is extended as a straight line. Levels have Kumagai and Oba's correction (Phys. Rev. B 89, 195205), and count from that method's own band edges. The ions beyond the cell are added, as a second vibration that a point charge displaces, to the relaxation energies, Huang–Rhys factors, light, barriers and cross-sections. Cross-sections follow Alkauskas, Yan and Van de Walle (Phys. Rev. B 90, 075202), on each method's anharmonic curves. All take HSE06's electron–phonon coupling with the bands within 26 meV of the edge, uncorrected for the cell's charge, and a point charge's Sommerfeld factor at HSE06's harmonic mean mass. That analysis is by our own code. There is no spin–orbit coupling, dispersion term, vibrational entropy or narrowing of the gap by vibrations.", "lab_check": {"result": "This kind missed most of the marks that were set before it was compared with measurements. Only its levels passed. The figures are HSE06's, mostly for Si, Ge and GaN, and no gate oxide or silicon nitride was checked.", "levels": "Passed in HSE06 and DD-r²SCAN, and missed in the other two. 55 of 57 were found, and missed by 0.13 eV on average (10% of the gap), and by up to 0.67. DD-r²SCAN's missed by 0.13, HISS's by 0.18 and r²SCAN's by 0.28. Differences within a host missed by 0.14 eV, which is 90% of their mean size, though those over 0.2 eV had the right sign in 93% of pairs. The only three in oxides (Ga₂O₃ and ZnO) were all about 0.4 eV too shallow (34 to 71% of their depth). HSE06's gaps of GaN and AlN are 8% too narrow, and the other hybrids' 5 to 16% too wide. Oxides' gaps may be further off.", "relaxation_energies": "Missed. 20 were too large by 0.17 eV on average (53% of the measured mean), as an offset and not a factor, and the other hybrids' were larger still. In GaN about 0.07 eV of that comes from how the measured ones are defined. Changes within a host were good to 28%, and those over 0.1 eV had the right sign in 96% of pairs. Ten phonon energies were 37% too low, largely as they leave out the ions beyond the cell.", "light": "Missed. All 16 energies were too low, by 0.45 eV on average (17%; DD-r²SCAN's missed by 12% and HISS's by 11%) and by up to 1.3 in ZnO, though changes over 0.2 eV within a host all had the right sign. Ten widths in GaN were within 11% on average, but their order was unreliable.", "cross_sections": "Missed badly. 30 of 44 got a value. The 16 that release under three times their relaxation energy were off by a median factor of 10, and by up to 10⁵. The other 14 were off by a median factor of about 6,000, and by up to 10¹⁰ or more, nearly all too low, as were all 7 at attractive centres.", "barriers": "Missed. The cross-sections' own had a value for only 11, which missed by 0.02 eV on average, or as much as their size. Of the 16 classical barriers on the curves, 8 were under 0.1 eV, and the rest were 0.12 to 2.3 eV. So a high barrier or a small cross-section here doesn't show that the real capture is slow."}, "known_error": "A random sample, of 69 levels of 25 defects, was repeated in HSE06 in a cell about twice as large, at one k-point. In gaps over 2 eV the levels moved by 0.3% of the gap on average, the relaxation energies by 1.5% of their mean and the barriers by 5% of theirs. In narrower gaps those were 1.3%, 7% and 27%, the last mostly in a few cases. Cross-sections typically moved under twofold, but at worst by over 10⁵ (in Ge). By the later, fuller set of those repeats, about one in nine distances between the minima, and one in seven Huang–Rhys factors, moved by 10% or more. Searching 26 crossings in all coordinates changed their barriers by about 20% of their mean, and lowered 5 by over 0.1 eV. In a small cell, VASP's HSE06 repeated 172 sums of the two relaxation energies to 0.3% of their mean in the wider gaps, and to 0.5% in the narrower. In one more it ended in another electronic state, and was 55% higher. A barrier that rests on an extended curve is rough. Searching 61 defects again, with three times the random moves, found a lower state at 7 of their 183 stable charges (4%).", "definitions": "Q is the mass-weighted distance along the straight line from the higher charge's minimum (x = 0) to the lower's (x = 1). A charge's relaxation energy is its energy at the other's structure above its own minimum. Its phonon energy is from the cell's curvature along Q about that minimum, and its Huang–Rhys factor counts the phonons in its relaxation. A barrier on the curves is the least classical energy at which the two states meet, with the carrier at its band's edge. Tunnelling or a crossing off the line can make a real activation energy far lower, and a repulsive centre's field adds to it. Marcus's is (released − λ)²/4λ, for the mean relaxation energy λ, where the two are within twofold. A capture is inverted if it releases more than the final charge's relaxation energy. Light's energies are vertical ones, between the level and that band's edge. They're given where they lie in the gap and both charges keep the carrier on the defect, and don't show that it glows. A width is at half height, for a Gaussian. It takes one vibration along the line for all those in the cell, and so is narrower than they would give wherever soft and stiff ones both take part. A cross-section is for direct capture by many phonons alone, into one final structure, and is the coefficient over √(3kT/m), with the density-of-states mass. It leaves out capture through excited or hydrogen-like states, other vibrations, Auger capture and light, so a real one can be far larger. The carrier is taken to be in its band, though many oxides trap holes by themselves. A host's atom between the sites, with an empty site beside it, has sometimes just swung aside by about 1 Å, with its bonds whole. A small v is a vacancy.", "notes_with_values_in_HSE06_unless_they_name_another_method": ["Some of these results are doubtful; see the notes after them."], "band_gap_eV": {"HSE06": 3.14, "DD-r²SCAN": 3.5, "HISS": 3.68, "r²SCAN": 2.61}, "level_above_valence_band_eV": {"HSE06": 0.18, "DD-r²SCAN": 0.35, "HISS": 0.39, "r²SCAN": -0.1}, "distance_between_the_minima_u½Å": {"HSE06": 1.04, "DD-r²SCAN": 1.06, "HISS": 1.12, "r²SCAN": 0.99}, "longest_move_of_an_atom_Å": {"HSE06": 0.12, "DD-r²SCAN": 0.13, "HISS": 0.14, "r²SCAN": 0.11}, "part_of_each_relaxation_energy_from_ions_beyond_the_cell_eV": 0.09, "states": [{"charge": 3, "net_spin_μB": 1, "structure_in_HSE06": "One S lies on a 4-fold site of C, with 4 Si at 2.18 to 2.33 Å. One C lies 0.70 Å from a 4-fold site of C, with 1 C at 1.31 Å and 3 Si at 1.88 to 2.07 Å. Those two atoms are 4.38 Å apart. Of the host's other atoms, these have drawn apart: Si–C from 1.89 to 2.62 Å and Si–C from 1.89 to 2.59 Å.", "relaxation_energy_eV": {"HSE06": 0.57, "DD-r²SCAN": 0.59, "HISS": 0.66, "r²SCAN": 0.51}, "phonon_energy_meV": {"HSE06": 58, "DD-r²SCAN": 58, "HISS": 59, "r²SCAN": 58}, "Huang_Rhys_factor": {"HSE06": 9.0, "DD-r²SCAN": 9.3, "HISS": 10.0, "r²SCAN": 8.0}}, {"charge": 2, "net_spin_μB": 0, "structure_in_HSE06": "One S lies on a 4-fold site of C, with 4 Si at 2.17 to 2.44 Å. One C lies 0.76 Å from a 4-fold site of C, with 1 C at 1.36 Å and 3 Si at 1.84 to 1.86 Å. Those two atoms are 4.28 Å apart. Of the host's other atoms, these have drawn apart: Si–C from 1.89 to 2.61 Å and Si–C from 1.89 to 2.55 Å.", "relaxation_energy_eV": {"HSE06": 0.66, "DD-r²SCAN": 0.69, "HISS": 0.79, "r²SCAN": 0.6}, "phonon_energy_meV": {"HSE06": 72, "DD-r²SCAN": 74, "HISS": 75, "r²SCAN": 72}, "Huang_Rhys_factor": {"HSE06": 8.6, "DD-r²SCAN": 8.9, "HISS": 10.0, "r²SCAN": 7.8}}], "electron_capture": {"reaction": "S_C–C_i(+3) + e⁻ → S_C–C_i(+2)", "centre": "attractive", "energy_released_eV": {"HSE06": 2.96, "DD-r²SCAN": 3.15, "HISS": 3.29, "r²SCAN": 2.7}, "barrier_rests_on_an_extended_curve_in": "HSE06, DD-r²SCAN, HISS and r²SCAN", "barrier_on_the_curves_eV": {"HSE06": "over 2.5", "DD-r²SCAN": "over 2.5", "HISS": "over 2.5", "r²SCAN": "over 2.5"}, "Marcus's_barrier_eV": {"HSE06": 2.23, "DD-r²SCAN": 2.45, "HISS": 2.26, "r²SCAN": 2.09}, "emitted_light_eV": {"HSE06": 2.3, "DD-r²SCAN": 2.45, "HISS": 2.5, "r²SCAN": 2.1}, "its_width_at_0_K_eV": {"HSE06": 0.51, "DD-r²SCAN": 0.53, "HISS": 0.56, "r²SCAN": 0.49}, "doubts_on_the_cross_section": "In HSE06 the capture releases over three times its relaxation energy, where one vibration gives far too little, and other routes usually take over. An attractive centre often captures much faster through its hydrogen-like states.", "direct_multiphonon_cross_section_at_300_K_cm²": {"HSE06": "under 1e-24", "DD-r²SCAN": "under 1e-24", "HISS": "under 1e-24", "r²SCAN": "under 1e-24"}, "in_HSE06": {"coupling_eV_per_u½Å": 0.044, "coupling_taken_at": "S_C–C_i(+2)", "Sommerfeld_factor_at_300_K": 28.0}}, "hole_capture": {"reaction": "S_C–C_i(+2) + h⁺ → S_C–C_i(+3)", "centre": "repulsive", "energy_released_eV": {"HSE06": 0.18, "DD-r²SCAN": 0.35, "HISS": 0.39, "r²SCAN": -0.1}, "barrier_on_the_curves_eV": {"HSE06": 0.07, "DD-r²SCAN": 0.03, "HISS": 0.03}, "Marcus's_barrier_eV": {"HSE06": 0.08, "DD-r²SCAN": 0.03, "HISS": 0.04, "r²SCAN": 0.19}, "absorbed_light_that_frees_the_carrier_eV": {"HSE06": 0.84, "DD-r²SCAN": 1.05, "HISS": 1.18, "r²SCAN": 0.5}, "doubts_on_the_cross_section": "A point charge overstates the repulsion of so heavy or weakly screened a carrier.", "direct_multiphonon_cross_section_at_300_K_cm²": {"HSE06": 2.5e-23, "DD-r²SCAN": 1.3e-22, "HISS": 1.2e-22, "r²SCAN": "under 1e-24"}, "its_range_among_the_hybrids_in_decades": 0.7, "in_HSE06": {"coupling_eV_per_u½Å": 0.002, "coupling_taken_at": "S_C–C_i(+3)", "Sommerfeld_factor_at_300_K": 2.2e-05, "coefficient_at_300_K_cm³_per_s": 2.3e-16, "cross_section_cm²": {"150 K": "under 1e-24", "450 K": 1.4e-22}, "its_activation_energy_near_300_K_eV": 0.12}}, "agreement_between_methods": {"the_level_lies": {"in the gap's lower half": "HSE06, DD-r²SCAN and HISS", "outside the gap": "r²SCAN"}, "the_lower_barrier_on_the_curves_is": {"the hole's": "HSE06, DD-r²SCAN, HISS and r²SCAN"}, "the_electron's_capture_is": {"inverted": "HSE06, DD-r²SCAN, HISS and r²SCAN"}, "the_hole's_capture_is": {"not inverted": "HSE06, DD-r²SCAN, HISS and r²SCAN"}, "range_of_λ_among_the_hybrids_as_percent_of_its_mean": 17}, "atoms_in_HSE06": {"orbital_that_takes_the_carrier": "By Löwdin's projections at x = 0.5 and one k-point, which can make like atoms differ, it has 36% on C1 (mostly p), 11% on C2 (mostly p) and 7% on Si3 (mostly p), and 6% on the half of the atoms that is furthest from the defect.", "bonds_and_near_distances_that_change_most_Å_from_+3_to_+2": ["Si3–C1 2.070 → 1.863", "Si3–S1 2.329 → 2.437", "C2–C1 1.308 → 1.356", "Si1–C1 1.884 → 1.839", "Si7–C2 1.869 → 1.827", "Si2–C1 1.892 → 1.865"], "columns": "atom | place at x = 0, in Å from the defect's middle | move to x = 1, in Å | moments at x = 0 and 1, in μB | Bader charges likewise", "nearest_atoms": ["S1 | 0.01 0.20 2.18 | 0.00 0.00 -0.01 | 0.01 0.00 | -1.58 -1.56", "C1 | -0.01 -0.20 -2.18 | -0.02 0.03 0.09 | 0.32 0.00 | -1.44 -1.86", "C2 | 0.01 0.70 -3.13 | 0.01 0.03 0.03 | 0.12 0.00 | -1.15 -1.30", "Si1 | -1.76 -0.88 -2.03 | 0.05 -0.03 -0.02 | 0.04 0.00 | 2.87 2.87", "Si2 | 1.76 -0.87 -2.03 | -0.06 -0.01 -0.02 | 0.04 0.00 | 2.87 2.87", "Si3 | 0.00 0.16 -0.14 | -0.01 0.03 -0.12 | 0.08 0.00 | 2.83 2.86", "Si4 | -1.75 1.21 3.00 | 0.01 -0.01 0.00 | 0.00 0.00 | 2.85 2.85", "Si5 | 1.76 1.22 3.00 | -0.01 -0.01 0.00 | 0.00 0.00 | 2.85 2.85", "Si6 | 0.01 -1.82 3.00 | 0.00 0.01 0.00 | 0.00 0.00 | 2.85 2.85", "Si7 | 0.01 2.30 -2.17 | 0.01 0.01 -0.02 | 0.06 0.00 | 2.88 2.89"]}, "curves_in_HSE06": {"columns": "x | Q in u½Å | the cell's energy in eV above its own minimum, of S_C–C_i(+3) | of S_C–C_i(+2). Brackets mark a point that the curve leaves out, as one charge's electrons are changing their state there or before it, and a dash one that wasn't obtained.", "points": ["-2.55 | -2.65 | 2.593 | (4.892)", "-1.85 | -1.93 | 1.394 | 3.515", "-1.19 | -1.24 | 0.590 | 2.298", "-0.56 | -0.58 | 0.132 | 1.272", "0.00 | 0.00 | 0.000 | 0.572", "0.25 | 0.26 | 0.028 | 0.335", "0.50 | 0.52 | 0.115 | 0.155", "0.75 | 0.78 | 0.264 | 0.041", "1.00 | 1.04 | 0.481 | 0.000", "1.47 | 1.53 | 1.096 | 0.164", "1.89 | 1.96 | (1.717) | 0.633", "2.28 | 2.37 | – | 1.437", "2.65 | 2.76 | – | 2.644"]}, "host_crystal": {"primitive_cell_Å": ["3.0779 0.0000 0.0000", "-1.5390 2.6655 0.0000", "0.0000 0.0000 10.0772"], "supercell_matrix": [[0, 4, 0], [2, -1, -1], [-5, -2, 0]], "nearest_image_Å": 12.3, "means_over_directions_in_r²SCAN": {"optical_permittivity": 6.64, "static_permittivity": 10.0, "mean_longitudinal_optical_phonon_meV": 121}, "masses_of_one_band_and_valley_in_HSE06": {"electron": {"density_of_states": 0.35, "harmonic_mean": 0.34}, "hole": {"density_of_states": 1.6, "harmonic_mean": 0.68}}}, "notes_on_the_results": {"notes_with_values_in_HSE06_unless_they_name_another_method": ["In r²SCAN the level lies outside the gap, so one of the two charges would give up its carrier to a band.", "At the charge +3 the two parts aren't bonded to each other, but lie on opposite sides of one Si.", "At the charge +2 the two parts aren't bonded to each other, but lie on opposite sides of one Si."]}, "run_times": ["HSE06 relaxation and search for lower electronic states in our DFT code, 3 runs (161 atoms): 22 to 47 s each on one H100.", "HSE06 in our DFT code: both charges' relaxations, the points of both curves, and the searches for lower electronic states (161 atoms): 167 s on one H100.", "HSE06 relaxation of the perfect supercell, and band edges in the primitive cell, in our DFT code (160 atoms): 12 s on one H200.", "HSE06 electron–phonon couplings with the band edges in our DFT code (161 atoms): 97 s on one H100.", "DD-r²SCAN in our DFT code: both charges' relaxations, the points of both curves, and the searches for lower electronic states (161 atoms): 194 s on one H100.", "DD-r²SCAN relaxation of the perfect supercell, and band edges in the primitive cell, in our DFT code (160 atoms): 15 s on one H100.", "HISS in our DFT code: both charges' relaxations, the points of both curves, and the searches for lower electronic states (161 atoms): 325 s on one H100.", "HISS relaxation of the perfect supercell, and band edges in the primitive cell, in our DFT code (160 atoms): 33 s on one H200.", "r²SCAN in our DFT code: both charges' relaxations, the points of both curves, and the searches for lower electronic states (161 atoms): 904 s on 32 vCPUs (AMD EPYC 9755).", "r²SCAN relaxation of the perfect supercell, and band edges in the primitive cell, in our DFT code (160 atoms): 17 s on 32 vCPUs (AMD EPYC)."]}